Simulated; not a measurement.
{"formula": "MnIr3Ga2", "space_group": "Cmmm", "property": "altermagnetism and spin splitting", "method": {"name": "r²SCAN", "program": "dft", "known_error": "Its classing of a given order agreed with a second analysis for all 137 antiferromagnets in our tests, so it is as sure as the calculated order and structure."}, "notes": ["The values leave out spin–orbit coupling.", "The remaining notes are on the crystal's structure and ground state.", "r²SCAN can give a metal moments that are too large, or that the real one lacks, and can choose the wrong order."], "values": {"is_altermagnet": false, "largest_spin_moment_within_a_sphere_μB": 3.89}, "structure": {"cell": {"a": 4.281, "b": 12.855, "c": 6.055}, "sites": [["Mn", "4i", 0, 0.1685, 0], ["Ir", "4k", 0, 0, 0.2533], ["Ir", "8n", 0, 0.3357, 0.2556], ["Ga", "2b", 0.5, 0, 0], ["Ga", "2c", 0.5, 0, 0.5], ["Ga", "4j", 0, 0.1676, 0.5]], "relaxed_in": "r²SCAN", "starting_structure": "a calculated one from the Alexandria database"}, "ground_state": {"method": "r²SCAN", "program": "dft", "energy_above_hull_meV_per_atom": 6, "magnetic_order": "antiferromagnetic"}, "notes_on_the_results": {"notes": ["In the calculated order, spins are parallel out to 4.28 Å, and opposed in all of the Mn–Mn pairs at 4.33 Å and in all at 6.05 Å. The real crystal's pattern can be another.", "It isn't an altermagnet, since a translation takes one spin's atoms to the other's, which makes the two spins' bands the same at every k-point. None of the orders that were searched is one."]}}